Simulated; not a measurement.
{"formula": "CsTmZnSe3", "space_group": "Cmcm", "property": "point defect", "of": {"defect": "N on Se's site", "site": ["Se", "4c", 0, 0.946, 0.25]}, "method": {"name": "HSE06 supercell at one k-point, with the atoms held where r²SCAN+rVV10 left them after a search in PBEsol, and corrected for its size", "program": "VASP 6.6.1, with our DFT code for the band gap and the permittivities, and pydefect 0.10.1 for the correction", "known_error": "Only two deep acceptors' levels were checked, which were 0.06 and 0.13 eV deeper than measured; it binds localised holes less deeply than our study in r²SCAN, by up to 2 eV in the widest gaps."}, "notes": ["Charges from +3 to −1 were calculated, in a supercell of 48 atoms whose images lie 10.0 Å apart. There, at one mean-value k-point, away from Γ, VASP relaxed 21 defect structures with PBEsol, and then, with r²SCAN+rVV10, the best at each charge that the defect held. A relaxation stops, often at its first step in the second functional, once it is predicted to gain under 4 meV more in the first or 8 meV in the second, and that gain is counted. One that runs out of steps may have up to 50 meV left. The size correction (after Kumagai and Oba) uses a static permittivity of 6.7 to 12.2 by axis. Of two sites it is on the one that is lowest at a charge of −1, by 0.20 eV in PBEsol. Its other charges were started only there, and on another site its levels may differ.", "Only the nearest neighbours are listed, so longer bonds may be left out.", "The remaining notes are on the crystal's structure and ground state.", "Tm is calculated as trivalent, with its 4f electrons held in the core, so their moment and levels are left out. Its PAW file is pslibrary's, regenerated with an added f projector that was set by agreement with VASP.", "Tm's empty 4f level may really lie below the conduction band, and narrow the gap.", "The gap in r²SCAN+rVV10 is usually too narrow, unless a real 4f level lies inside it."], "caution": "Some of these results are doubtful; see the notes after them.", "values": {"host_band_gap_eV": 3.07, "stable_charges": [0, -1], "further_charges_may_be_stable": true, "transition_levels": [{"charges": "0/-1", "above_valence_band_eV": 0.3, "below_conduction_band_eV": 2.76}]}, "structure": {"cell": {"a": 4.08, "b": 15.806, "c": 10.761}, "sites": [["Cs", "4c", 0, 0.2583, 0.25], ["Tm", "4a", 0, 0, 0], ["Zn", "4c", 0, 0.5407, 0.25], ["Se", "4c", 0, 0.946, 0.25], ["Se", "8f", 0, 0.3822, 0.5556]], "relaxed_in": "r²SCAN+rVV10", "starting_structure": "a measured one from the Crystallography Open Database"}, "ground_state": {"method": "r²SCAN+rVV10", "program": "our DFT code", "energy_above_hull_meV_per_atom": 0, "magnetic_order_without_4f_moments": "none"}, "notes_on_the_results": {"notes": ["VASP then ran HSE06 on two of the defect's structures and on the perfect cell, with the atoms held. Those are the states that were stable in r²SCAN or might become so, and the hybrid hasn't tested any other charge. The valence-band top is the perfect cell's highest level, moved by r²SCAN's step from its k-point to the true top, and the gap of 3.1 eV is HSE06's by our DFT code. The 4f electrons of Tm are held in the core, so any band edge, level or trapping that they would bring is left out.", "As the Fermi level rises through the gap, the defect's charge goes from 0 to −1. (0/−1) lies 0.30 eV above the valence-band top and 2.76 eV below the conduction-band bottom. No positive state was found to be stable in the gap (but no starting structure put a second hole into the first one's distortion).", "Counting from the valence-band top, the study from r²SCAN+rVV10's energies, in the same gap, has (0/−1) at 0.43 eV. That study's energy at a charge of 0 isn't plain r²SCAN's, whose self-interaction tends to spread a carrier. The trapped hole's energy is taken from its orbital, as calculated in the same structure without that carrier.", "At a charge of −1, it has 2 Zn at 2.07 Å and 2 Tm at 2.23 Å, where Se had 2 Zn at 2.53 Å and 2 Tm at 2.82 Å, and lies 0.6 Å off the site. At a charge of 0, with one unpaired electron and 71% of the atoms' spin on one N, it has 2 Zn at 2.08 Å and 2 Tm at 2.38 Å, where Se had 2 Zn at 2.53 Å and 2 Tm at 2.82 Å, and lies 0.7 Å off the site.", "With self-interaction taken out, the study in r²SCAN traps a hole 0.43 eV from the valence-band top, at a charge of 0. Methods can differ by half an eV or more on such a carrier, even on one structure.", "HSE06 often makes so wide a gap too narrow, by a few tenths of an eV or, in the widest, by over 2 eV, so levels may lie further from one edge or both than is given, and one just inside the true gap may be missed."]}, "run_times": {"this_property": ["Our DFT code, r²SCAN single point, 2 runs (12 atoms): 14 s (48 k-points) and 20 s (120 k-points) on 4 vCPUs (Intel Xeon).", "Our DFT code, r²SCAN single point with band energies (12 atoms, 48 k-points, bands at 52 k-points): 13 s on 16 vCPUs (Intel Xeon).", "Our DFT code, r²SCAN single point with band energies, 2 runs (12 atoms): 13 s (48 k-points, bands at 8 k-points) and 27 s (81 k-points, bands at 4 k-points) on 4 vCPUs (Intel Xeon).", "Our DFT code, HSE06 single point with band energies (12 atoms, 48 k-points, bands at 1 k-point): 2.8 min on 16 vCPUs (Intel Xeon).", "Our DFT code, r²SCAN DFPT Γ-point phonons, permittivity and Born charges with their ground state (12 atoms, 81 k-points, 768-point k-mesh for the field's response in a reduced basis): 26 min on 16 vCPUs (Intel Xeon).", "pydefect, finite-size charge corrections, 32 runs: 2 to 4 s each on 4 vCPUs, summing to 75 s.", "Its runs, timed or not, include those on the perfect crystal, and the semilocal search for the defect's structures."]}}